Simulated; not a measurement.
{"formula": "LiAlSiO4", "space_group": "R3", "property": "Raman spectrum", "method": {"name": "harmonic modes at Γ, from force constants, Born charges and Raman tensors by perturbation theory in r²SCAN, with Placzek's formula for a powder's areas at 532 nm and 300 K, off resonance", "program": "The DFT code, with our own scripts for the modes, their symmetries and their areas", "known_error": "In our tests on 40 insulators, half of 110 measured Raman lines were met within 1.4%, and nine in ten within 7%; the line of largest area was the one that is measured strongest in 8 of 10 crystals (whose spectra we took from memory), and no efficiency was set against a measured one."}, "notes": ["Strongest means of largest area. Widths aren't calculated, and a narrow line may stand taller.", "Only a few kinds of bond are examined in naming a mode's motion, so it may also stretch others.", "Stability away from Γ wasn't calculated.", "The remaining notes are on the crystal's structure and ground state.", "The gap in r²SCAN is typically 20 to 30% too narrow, by our tests."], "caution": "Some of these results are doubtful; see the notes after them.", "values": {"lines_allowed_by_symmetry": 82, "strongest_line_cm-1": 557, "strongest_line_percent_of_area": 15, "strongest_line_efficiency_1e-9_per_cm_per_sr": 7.5, "total_efficiency_1e-9_per_cm_per_sr": 50, "lines": [{"frequency_cm-1": 112, "symmetry": "E", "area_percent_of_strongest": 5, "kinetic_energy_and_motion": "O 66%, Si 16%"}, {"frequency_cm-1": 125, "symmetry": "A", "area_percent_of_strongest": 5, "kinetic_energy_and_motion": "O 53%, Al 21%, Si 19%"}, {"frequency_cm-1": 148, "symmetry": "A", "area_percent_of_strongest": 29, "kinetic_energy_and_motion": "O 48%, Al 24%, Si 22%"}, {"frequency_cm-1": 153, "symmetry": "E", "area_percent_of_strongest": 8, "kinetic_energy_and_motion": "O 55%, Al 21%, Si 18%"}, {"frequency_cm-1": 166, "symmetry": "A", "area_percent_of_strongest": 2, "kinetic_energy_and_motion": "O 86%"}, {"frequency_cm-1": 168, "symmetry": "E", "area_percent_of_strongest": "<1", "kinetic_energy_and_motion": "O 62%, Si 24%"}, {"frequency_cm-1": 174, "symmetry": "E", "area_percent_of_strongest": 6, "kinetic_energy_and_motion": "O 60%, Al 25%"}, {"frequency_cm-1": 174, "symmetry": "A", "area_percent_of_strongest": 2, "kinetic_energy_and_motion": "O 82%"}, {"frequency_cm-1": 193, "symmetry": "A", "area_percent_of_strongest": 1, "kinetic_energy_and_motion": "O 84%"}, {"frequency_cm-1": 199, "symmetry": "E", "area_percent_of_strongest": "<1", "kinetic_energy_and_motion": "O 80%"}, {"frequency_cm-1": 204, "symmetry": "A", "area_percent_of_strongest": "<1", "kinetic_energy_and_motion": "O 58%, Si 24%, Al 17%"}, {"frequency_cm-1": 212, "symmetry": "E", "area_percent_of_strongest": 2, "kinetic_energy_and_motion": "O 70%"}, {"frequency_cm-1": 219, "symmetry": "A", "area_percent_of_strongest": 2, "kinetic_energy_and_motion": "O 76%"}, {"frequency_cm-1": 234, "symmetry": "E", "area_percent_of_strongest": 3, "kinetic_energy_and_motion": "O 62%, Al 16%"}, {"frequency_cm-1": 242, "symmetry": "A", "area_percent_of_strongest": 4, "kinetic_energy_and_motion": "O 47%, Al 25%, Si 21%"}, {"frequency_cm-1": 245, "symmetry": "A", "area_percent_of_strongest": 3, "kinetic_energy_and_motion": "O 73%"}, {"frequency_cm-1": 252, "symmetry": "E", "area_percent_of_strongest": 4, "kinetic_energy_and_motion": "O 65%, Al 16%"}, {"frequency_cm-1": 267, "symmetry": "E", "area_percent_of_strongest": 3, "kinetic_energy_and_motion": "O 58%, Si 19%, Al 15%"}, {"frequency_cm-1": 283, "symmetry": "E", "area_percent_of_strongest": 13, "kinetic_energy_and_motion": "O 73%"}, {"frequency_cm-1": 284, "symmetry": "A", "area_percent_of_strongest": 9, "kinetic_energy_and_motion": "O 66%, Al 18%"}, {"frequency_cm-1": 299, "symmetry": "A", "area_percent_of_strongest": 8, "kinetic_energy_and_motion": "O 78%"}, {"frequency_cm-1": 300, "symmetry": "E", "area_percent_of_strongest": 6, "kinetic_energy_and_motion": "O 57%, Li 16%, Si 15%"}, {"frequency_cm-1": 322, "symmetry": "A", "area_percent_of_strongest": 1, "kinetic_energy_and_motion": "O 54%, Al 33%"}, {"frequency_cm-1": 341, "symmetry": "E", "area_percent_of_strongest": 4, "kinetic_energy_and_motion": "O 70%, Al 18%"}, {"frequency_cm-1": 343, "symmetry": "A", "area_percent_of_strongest": "<1", "kinetic_energy_and_motion": "Li 56%, O 33%"}, {"frequency_cm-1": 350, "symmetry": "E", "area_percent_of_strongest": 4, "kinetic_energy_and_motion": "O 69%"}, {"frequency_cm-1": 361, "symmetry": "A", "area_percent_of_strongest": 6, "kinetic_energy_and_motion": "O 61%, Al 18%"}, {"frequency_cm-1": 363, "symmetry": "E", "area_percent_of_strongest": 2, "kinetic_energy_and_motion": "O 61%, Li 28%"}, {"frequency_cm-1": 372, "symmetry": "A", "area_percent_of_strongest": "<1", "kinetic_energy_and_motion": "O 40%, Li 36%"}, {"frequency_cm-1": 373, "symmetry": "E", "area_percent_of_strongest": 1, "kinetic_energy_and_motion": "Li 45%, O 39%"}, {"frequency_cm-1": 373, "symmetry": "A", "area_percent_of_strongest": 2, "kinetic_energy_and_motion": "O 66%"}, {"frequency_cm-1": 397, "symmetry": "E", "area_percent_of_strongest": 7, "kinetic_energy_and_motion": "Li 45%, O 38%"}, {"frequency_cm-1": 401, "symmetry": "E", "area_percent_of_strongest": 3, "kinetic_energy_and_motion": "Li 54%, O 31%"}, {"frequency_cm-1": 406, "symmetry": "A", "area_percent_of_strongest": 5, "kinetic_energy_and_motion": "Li 45%, O 42%"}, {"frequency_cm-1": 427, "symmetry": "E", "area_percent_of_strongest": 1, "kinetic_energy_and_motion": "O 57%, Li 17%, Al 15%"}, {"frequency_cm-1": 427, "symmetry": "A", "area_percent_of_strongest": 6, "kinetic_energy_and_motion": "Li 65%, O 26%"}, {"frequency_cm-1": 444, "symmetry": "E", "area_percent_of_strongest": 2, "kinetic_energy_and_motion": "O 52%, Li 36%"}, {"frequency_cm-1": 446, "symmetry": "A", "area_percent_of_strongest": 20, "kinetic_energy_and_motion": "Li 66%, O 26%"}, {"frequency_cm-1": 449, "symmetry": "E", "area_percent_of_strongest": 10, "kinetic_energy_and_motion": "Li 44%, O 38%"}, {"frequency_cm-1": 450, "symmetry": "A", "area_percent_of_strongest": 2, "kinetic_energy_and_motion": "Li 63%, O 16%"}, {"frequency_cm-1": 462, "symmetry": "A", "area_percent_of_strongest": 2, "kinetic_energy_and_motion": "O 35%, Li 32%, Al 24%"}, {"frequency_cm-1": 462, "symmetry": "E", "area_percent_of_strongest": 24, "kinetic_energy_and_motion": "O 42%, Li 37%"}, {"frequency_cm-1": 464, "symmetry": "A", "area_percent_of_strongest": 70, "kinetic_energy_and_motion": "O 61%, Li 27%"}, {"frequency_cm-1": 476, "symmetry": "E", "area_percent_of_strongest": 13, "kinetic_energy_and_motion": "Li 47%, O 37%"}, {"frequency_cm-1": 485, "symmetry": "E", "area_percent_of_strongest": 9, "kinetic_energy_and_motion": "Li 53%, O 37%"}, {"frequency_cm-1": 491, "symmetry": "A", "area_percent_of_strongest": 41, "kinetic_energy_and_motion": "O 58%, Li 26%"}, {"frequency_cm-1": 495, "symmetry": "E", "area_percent_of_strongest": 4, "kinetic_energy_and_motion": "Li 39%, O 38%"}, {"frequency_cm-1": 497, "symmetry": "A", "area_percent_of_strongest": 14, "kinetic_energy_and_motion": "O 54%, Si 18%, Al 16%"}, {"frequency_cm-1": 511, "symmetry": "A", "area_percent_of_strongest": 3, "kinetic_energy_and_motion": "Li 49%, O 35%"}, {"frequency_cm-1": 517, "symmetry": "E", "area_percent_of_strongest": 2, "kinetic_energy_and_motion": "O 49%, Li 29%"}, {"frequency_cm-1": 546, "symmetry": "A", "area_percent_of_strongest": 43, "kinetic_energy_and_motion": "O 67%, Al 18%"}, {"frequency_cm-1": 557, "symmetry": "A", "area_percent_of_strongest": 100, "kinetic_energy_and_motion": "O 71%"}, {"frequency_cm-1": 565, "symmetry": "E", "area_percent_of_strongest": "<1", "kinetic_energy_and_motion": "O 66%, Al 21%"}, {"frequency_cm-1": 594, "symmetry": "E", "area_percent_of_strongest": "<1", "kinetic_energy_and_motion": "O 55%, Al 34%"}, {"frequency_cm-1": 613, "symmetry": "E", "area_percent_of_strongest": "<1", "kinetic_energy_and_motion": "O 66%, Si 20%"}, {"frequency_cm-1": 614, "symmetry": "A", "area_percent_of_strongest": "<1", "kinetic_energy_and_motion": "O 70%, Al 20%"}, {"frequency_cm-1": 661, "symmetry": "E", "area_percent_of_strongest": 1, "kinetic_energy_and_motion": "O 53%, Si 24%, Al 22%"}, {"frequency_cm-1": 690, "symmetry": "E", "area_percent_of_strongest": 1, "kinetic_energy_and_motion": "O 43%, Al 39%, Si 18%"}, {"frequency_cm-1": 690, "symmetry": "A", "area_percent_of_strongest": 5, "kinetic_energy_and_motion": "O 39%, Al 35%, Si 25%"}, {"frequency_cm-1": 696, "symmetry": "A", "area_percent_of_strongest": "<1", "kinetic_energy_and_motion": "Al 40%, O 37%, Si 23%"}, {"frequency_cm-1": 706, "symmetry": "A", "area_percent_of_strongest": "<1", "kinetic_energy_and_motion": "Al 39%, O 35%, Si 25%"}, {"frequency_cm-1": 707, "symmetry": "E", "area_percent_of_strongest": 2, "kinetic_energy_and_motion": "O 40%, Al 38%, Si 22%"}, {"frequency_cm-1": 722, "symmetry": "E", "area_percent_of_strongest": 1, "kinetic_energy_and_motion": "O 42%, Al 40%, Si 18%"}, {"frequency_cm-1": 743, "symmetry": "A", "area_percent_of_strongest": 6, "kinetic_energy_and_motion": "O 41%, Al 39%, Si 18%"}, {"frequency_cm-1": 772, "symmetry": "E", "area_percent_of_strongest": 2, "kinetic_energy_and_motion": "O 48%, Al 36%, Si 16%"}, {"frequency_cm-1": 774, "symmetry": "A", "area_percent_of_strongest": "<1", "kinetic_energy_and_motion": "O 53%, Al 37%"}, {"frequency_cm-1": 912, "symmetry": "A", "area_percent_of_strongest": 31, "kinetic_energy_and_motion": "O 80%, Si 19%; stretches Si–O"}, {"frequency_cm-1": 921, "symmetry": "E", "area_percent_of_strongest": 18, "kinetic_energy_and_motion": "O 71%, Si 25%; stretches Si–O"}, {"frequency_cm-1": 937, "symmetry": "E", "area_percent_of_strongest": 8, "kinetic_energy_and_motion": "O 68%, Si 29%; stretches Si–O"}, {"frequency_cm-1": 938, "symmetry": "A", "area_percent_of_strongest": 5, "kinetic_energy_and_motion": "O 67%, Si 32%; stretches Si–O"}, {"frequency_cm-1": 939, "symmetry": "E", "area_percent_of_strongest": 9, "kinetic_energy_and_motion": "O 66%, Si 32%; stretches Si–O"}, {"frequency_cm-1": 941, "symmetry": "A", "area_percent_of_strongest": 4, "kinetic_energy_and_motion": "O 63%, Si 36%; stretches Si–O"}, {"frequency_cm-1": 960, "symmetry": "E", "area_percent_of_strongest": 7, "kinetic_energy_and_motion": "O 70%, Si 25%; stretches Si–O"}, {"frequency_cm-1": 961, "symmetry": "A", "area_percent_of_strongest": 10, "kinetic_energy_and_motion": "O 74%, Si 24%; stretches Si–O"}, {"frequency_cm-1": 965, "symmetry": "A", "area_percent_of_strongest": 13, "kinetic_energy_and_motion": "O 76%, Si 21%; stretches Si–O"}, {"frequency_cm-1": 976, "symmetry": "A", "area_percent_of_strongest": 3, "kinetic_energy_and_motion": "O 76%, Si 16%; stretches Si–O"}, {"frequency_cm-1": 981, "symmetry": "E", "area_percent_of_strongest": 5, "kinetic_energy_and_motion": "O 83%; stretches Si–O"}, {"frequency_cm-1": 985, "symmetry": "A", "area_percent_of_strongest": 3, "kinetic_energy_and_motion": "O 75%, Si 18%; stretches Si–O"}, {"frequency_cm-1": 991, "symmetry": "E", "area_percent_of_strongest": 4, "kinetic_energy_and_motion": "O 78%; stretches Si–O"}, {"frequency_cm-1": 1016, "symmetry": "E", "area_percent_of_strongest": 5, "kinetic_energy_and_motion": "O 70%, Si 28%; stretches Si–O"}, {"frequency_cm-1": 1052, "symmetry": "E", "area_percent_of_strongest": 1, "kinetic_energy_and_motion": "O 66%, Si 32%; stretches Si–O"}, {"frequency_cm-1": 1057, "symmetry": "A", "area_percent_of_strongest": "<1", "kinetic_energy_and_motion": "O 68%, Si 30%; stretches Si–O"}], "optical_modes_by_where_symmetry_allows_them": {"Raman and infrared": "41A + 41E"}, "mean_electronic_permittivity": 2.48}, "structure": {"cell": {"a": 13.473, "c": 8.986}, "sites": [["Li", "9b", 0.0168, 0.2061, 0], ["Li", "9b", 0.1438, 0.6869, 0.164], ["Al", "9b", 0.0177, 0.2147, 0.3317], ["Al", "9b", 0.1362, 0.6783, 0.4983], ["Si", "9b", 0.0111, 0.2091, 0.6662], ["Si", "9b", 0.1365, 0.6829, 0.8327], ["O", "9b", 0.0107, 0.3417, 0.3321], ["O", "9b", 0.0116, 0.6745, 0.8329], ["O", "9b", 0.0673, 0.2009, 0.5085], ["O", "9b", 0.0865, 0.2098, 0.807], ["O", "9b", 0.1036, 0.216, 0.1848], ["O", "9b", 0.1996, 0.7335, 0.6727], ["O", "9b", 0.2138, 0.7623, 0.9708], ["O", "9b", 0.2156, 0.1173, 0.683]], "relaxed_in": "r²SCAN", "starting_structure": "a measured one from the Crystallography Open Database"}, "ground_state": {"method": "r²SCAN", "program": "dft", "energy_above_hull_meV_per_atom": 0, "magnetic_order": "none"}, "notes_on_the_results": {"notes": ["The line at 464 cm⁻¹ is 70% as strong as the strongest, so the calculation's error could make them change places.", "In the vibration at 557 cm⁻¹, with the largest move of an atom taken as 0.1 Å, the first-order changes of length include −0.01 to +0.03 Å for Si–O (1.62 to 1.64 Å long), −0.02 to +0.06 Å for Al–O (1.75 to 1.77 Å long, and changing most at 1.76) and −0.16 to +0.03 Å for Li–O (1.94 to 2.00 Å long, and changing most at 1.94).", "For the three strongest lines, the sites with at least 15% of the kinetic energy are: O2 (23%) and O1 (20%) in the A line at 557 cm⁻¹; O7 (22%), Li1 (18%) and O4 (17%) in the A line at 464 cm⁻¹; O4 (18%) in the A line at 546 cm⁻¹. An element's sites are numbered in the structure's order.", "Polar modes are given at their transverse frequencies, with only the Raman area that is scattered within about 15 cm⁻¹ of those. Their longitudinal and oblique waves scatter at other frequencies, up to 1093 cm⁻¹, and are left out of the lines, the total and the shares."]}, "run_times": {"this_property": ["r²SCAN DFPT Γ-point phonons, permittivity and Born charges with their ground state (42 atoms, 3×3×3 k-mesh, further k-points of its own for the field's response): 73 s on 16 vCPUs (AMD EPYC).", "r²SCAN DFPT Raman tensors and χ⁽²⁾ with their ground state (42 atoms, 2×2×2 k-mesh, 3×3×3 k-mesh for the density and further k-points of its own for the field's response): 98 s on 16 vCPUs (Intel Xeon).", "Together these used 46 vCPU-minutes."]}}